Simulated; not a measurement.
{"formula": "Mg2Pd3Bi2", "space_group": "R3m", "property": "optical response and colour of a metal", "method": {"name": "r²SCAN", "program": "dft", "known_error": "In our tests on 21 metals, its reflectance near 633 nm missed the measured one by 4 percentage points in the median, but by 19 to 28 in copper, TiN and AuAl₂, and in an earlier test by 38 in VN."}, "notes": ["The spectrum is that of independent particles, without local fields or spin–orbit coupling. The free electrons' damping isn't calculated, but taken as 0.1 eV. The transitions between bands are smeared by 0.1 eV, and their lifetimes, which would smooth peaks and dips, are left out.", "A reflectance is a flat surface's at normal incidence, and the colour is that of its mirror reflection in daylight. They and ε are means over polarisations. The film is free-standing and has that mean ε, and the sunlight is AM1.5G. The sphere is far smaller than the wavelength, and a value for a range is a mean over photon energy. The dip is the lowest clear local minimum from 390 to 750 nm, and its place is only rough.", "The lowest plasmon is taken as the first energy at which ε₁ rises through zero with an ε₂ under 2, or under 5 if that zero is sharp. The strongest peak of energy loss can lie far higher. Over 8 eV ε₁ often grazes zero, so the plasmon can be many eV wide, and another zero could have counted. Its energy hasn't been tested against measurement."], "values": {"unscreened_plasma_energy_of_free_electrons_eV": 5.03, "least_unscreened_plasma_energy_over_polarisations_eV": 4.96, "polarisation_of_plasmon_and_onset": "none, as they are those of the mean ε", "lowest_plasmon_eV": 12.9, "interband_onset_eV": null, "reflectance_percent": {"450 nm": 48, "550 nm": 50, "633 nm": 44, "650 nm": 43}, "permittivity_at_633_nm": {"ε1": 7.0, "ε2": 16}, "dip_in_reflectance": {"wavelength_nm": 720, "reflectance_percent": 39}, "interband_ε2": {"0.5 eV": 59, "0.75 eV": 22, "1 eV": 9.4, "1.25 eV": 10, "1.5 eV": 11, "2 eV": 16, "3 eV": 14, "5 eV": 6.4}, "colour_CIELAB": {"L*": 75, "a*": -4, "b*": 1, "C*": 5}, "sunlight_absorbed_by_an_opaque_piece_percent": 45, "daylight_through_a_10_nm_film_percent": 25, "width_of_hyperbolic_range_eV": 0.0, "absorption_of_a_small_sphere_in_water_um2_per_um3": {"400 to 700 nm": 15, "700 to 1350 nm": 9.8}, "mean_interband_ε2_from_800_to_2500_nm": 18}, "structure": {"cell": {"a": 4.65, "c": 22.575}, "sites": [["Mg", "3a", 0, 0, 0], ["Mg", "3a", 0, 0, 0.4927], ["Pd", "3a", 0, 0, 0.1232], ["Pd", "3a", 0, 0, 0.6203], ["Pd", "3a", 0, 0, 0.8711], ["Bi", "3a", 0, 0, 0.25], ["Bi", "3a", 0, 0, 0.744]], "relaxed_in": "r²SCAN", "starting_structure": "a calculated one from the Open Quantum Materials Database"}, "ground_state": {"method": "r²SCAN", "program": "dft", "energy_above_hull_meV_per_atom": 40, "magnetic_order": "none"}, "notes_on_the_results": {"notes": ["The free electrons' plasma energy is 5.03 eV (5.1 across c and 5.0 along c). The mean ε₁ first rises through zero at 1.51 eV, but with an ε₂ of 11 that is too damped to count as a plasmon. The lowest zero that is sharp, or has little loss, is the plasmon at 12.90 eV.", "Up to 8 eV, the mean ε₂ of the transitions between bands has a local peak of 18 at 2.2 eV. It is already over 1 at 0.3 eV, the lowest energy that is looked at, so no onset is given. A clear window, in which it stays under 1 just above the plasmon, is looked for only where the plasmon lies under 5 eV.", "Between 0.5 and 5 eV, a small sphere of it in water absorbs with its most prominent peak at 1.39 eV, where its cross-section for each volume is 13 μm² per μm³ and ε is −2.1 + 10i for the polarisation that absorbs most. By 5 eV that cross-section has risen further, to 73. The sphere's plasmon needs ε₁ near −3.5 and a small ε₂.", "From 2.33 eV to 2.64 eV, ε₁ is negative for one polarisation and positive for another, and that is the widest of several such stretches. But to count as hyperbolic it has to be larger in size than ε₂ in both, and no such range is 0.05 eV wide. Within that stretch it comes nearest at 2.39 eV, where ε is 1.5 + 17i across c and −1.7 + 18i along c."]}, "run_times": {"this_property": ["r²SCAN single point with independent-particle optics (7 atoms, 500 k-points, 109 bands, k·p interpolation between the k-points): 74 s on 4 vCPUs (AMD EPYC)."]}}